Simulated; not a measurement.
{"formula": "Ca4TiN4", "space_group": "P-1", "property": "band gap under pressure", "method": {"name": "r²SCAN, from cells of slightly less and more volume with the shape and atoms relaxed, at 0 K", "program": "dft", "known_error": "In our tests of r²SCAN on nine mostly stiff crystals without moments, the gap's dE/d ln V was on average 1.0 eV from the measured one and its dE/dP 7 meV per GPa, though a soft crystal's error per GPa can be many times that."}, "notes": ["The remaining notes are on the crystal's structure and ground state.", "The gap in r²SCAN is typically 20 to 30% too narrow, by our tests."], "structure": {"cell": {"a": 5.972, "b": 6.009, "c": 8.957, "alpha": 71.69, "beta": 79.55, "gamma": 67.97}, "sites": [["Ca", "2i", 0.2287, 0.4204, 0.3231], ["Ca", "2i", 0.2358, 0.9543, 0.1063], ["Ca", "2i", 0.2611, 0.7703, 0.5189], ["Ca", "2i", 0.2706, 0.5191, 0.9274], ["Ti", "2i", 0.284, 0.1523, 0.7435], ["N", "2i", 0.0294, 0.2916, 0.8898], ["N", "2i", 0.1186, 0.1674, 0.5718], ["N", "2i", 0.482, 0.3649, 0.696], ["N", "2i", 0.487, 0.824, 0.8639]], "relaxed_in": "r²SCAN", "starting_structure": "a measured one from the Crystallography Open Database"}, "values": {"gap_slope_with_pressure_meV_per_GPa": 23.9, "gap_slope_with_log_volume_eV": -2.28, "least_direct_gap_slope_with_log_volume_eV": -2.87, "hydrostatic_bulk_modulus_GPa": 95.4}, "ground_state": {"method": "r²SCAN", "program": "dft", "energy_above_hull_meV_per_atom": 0, "band_gap_eV": 1.94, "magnetic_order": "none"}, "notes_on_the_results": {"notes": ["With 2% less and more volume (steps of 0.02 in ln V), and the shape and atoms relaxed, the pressure changes by +1.99 and −1.83 GPa, which is a bulk modulus of 95.4 GPa. Each 1% of volume changes a by 0.31%, b by 0.28% and c by 0.39%, and the angles too.", "The r²SCAN gap changes by +44 meV when squeezed and by −48 meV when stretched, so dE/d ln V is −2.28 eV and dE/dP is 23.9 meV per GPa.", "The least direct gap changes by +58 meV when squeezed and by −57 meV when stretched, so its dE/d ln V is −2.87 eV and its dE/dP is 30.1 meV per GPa."]}, "run_times": {"this_property": ["r²SCAN relaxation in a fixed cell, 9 runs (18 atoms, 144 k-points): from 19 s (3 steps) to 37 s (5 steps) on 16 vCPUs (AMD EPYC), summing to 4.4 min.", "r²SCAN single point with band energies, 3 runs (18 atoms, 32 k-points, bands at 95 k-points): 11 s each on 16 vCPUs (AMD EPYC), summing to 33 s.", "Together these used 79 vCPU-minutes."]}}